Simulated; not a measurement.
{"formula": "Ag2Pt3O8", "space_group": "C2/m", "property": "Bader charges", "method": {"name": "r²SCAN, with Bader's analysis of the density", "program": "our DFT code", "known_error": "In our tests on over 100 crystals, our DFT code's and VASP's mean charges of an element differed by 0.01 e in the median, and by about 0.3 e at most, in perchlorates, where our DFT code's match a calculation with all the electrons."}, "notes": ["Sites are numbered by element in the order of the structure's list, and are given only where an element's atoms differ by 0.05 e or more.", "A Bader charge is not an oxidation state: in a salt it's usually smaller, and in an alloy it also counts how the atoms share the space.", "Our own script averages the atoms' charges, and gives any maximum of the density on a bond between two like atoms of a non-metal or metalloid to those atoms.", "Electrons between the atoms, as in an electride, count as an atom's unless the density has a maximum there.", "The values leave out spin–orbit coupling.", "The remaining notes are on the crystal's structure and ground state.", "Without a U, r²SCAN can turn an insulating oxide or halide with moments into a metal.", "r²SCAN can give a metal moments that are too large, or that the real one lacks, and can choose the wrong order."], "caution": "The crystal's structure or ground state is in some doubt; see the notes after the results.", "values": {"mean_charges_e": {"Ag": 0.91, "Pt": 1.66, "O": -0.85}, "charges_of_unlike_sites_e": {"Pt1": 1.62, "Pt2": 1.68}, "mean_basin_volumes_Å3": {"Ag": 18.3, "Pt": 12.8, "O": 11.8}}, "structure": {"cell": {"a": 10.729, "b": 6.199, "c": 5.293, "beta": 106.09}, "sites": [["Ag", "4i", 0.2929, 0, 0.8846], ["Pt", "2a", 0, 0, 0], ["Pt", "4h", 0, 0.2537, 0.5], ["O", "4i", 0.0961, 0, 0.3897], ["O", "4i", 0.3977, 0, 0.5708], ["O", "8j", 0.1066, 0.2202, 0.8722]], "relaxed_in": "r²SCAN", "starting_structure": "a calculated one from the Alexandria database"}, "ground_state": {"method": "r²SCAN", "program": "our DFT code", "energy_above_hull_meV_per_atom": 50, "magnetic_order": "ferromagnetic", "kind_of_order_is_decided_in_this_method": false}, "notes_on_the_results": {"notes": ["The remaining notes are on the crystal's structure and ground state.", "The magnetic order is undecided, since the lowest states are too close to rank with confidence.", "Spin–orbit coupling takes the ground state's density of states at the Fermi level from 0.22 to 0.28 per eV per atom."]}, "run_times": {"this_property": ["Our DFT code, r²SCAN single point with Bader charges (13 atoms, 512 k-points, spin-polarised): 44 s on 16 vCPUs (AMD EPYC)."]}}